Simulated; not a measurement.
{"formula": "NiV2Te5", "space_group": "Cmcm", "property": "electric field gradients and quadrupole couplings", "method": {"name": "r²SCAN+rVV10", "program": "our DFT code", "known_error": "In our tests on 74 crystals, none a known magnet or with a U, 83 quadrupole couplings lay typically 10% from the measured ones, but small ones can be far off, and in four salts with nearly degenerate d orbitals Fe's Mössbauer splittings were mostly 1.6 to 3 times too large."}, "notes": ["The gradients are for atoms at rest. Vzz is the tensor's principal value of largest size. A coupling is the size of eQVzz/h, for the isotope's tabulated quadrupole moment Q (Stone, IAEA, INDC(NDS)-0833, 2021). A site's number counts its element's sites in the structure's order.", "Spin–orbit coupling is left out, which can move the gradients at and beside Te. In our tests it moved some heavy elements' by next to nothing, and Bi's in Bi₂Se₃ by over half.", "The gradient at Ni is less sure than the known error says. In our repeats of gradients over 0.3 × 10²¹ V/m² that passed our other checks, our DFT code's and VASP's sizes differed by over a quarter at 17 of 48 sites of Ni and 12 of 44 of Ir, against 4% of all others.", "The gradients are those of the magnetic state, whose order, uneven filling of the orbitals or slight distortion can give a site a gradient or an asymmetry that the structure's symmetry forbids. Where it makes a site's atoms differ, the largest is given. An NQR line leaves out the hyperfine field of that order, which would split it.", "The remaining notes are on the crystal's structure and ground state.", "r²SCAN+rVV10 can give a metal moments that are too large, or that the real one lacks, and can choose the wrong order."], "caution": "Some of these results are doubtful; see the notes after them.", "structure": {"cell": {"a": 3.562, "b": 13.835, "c": 16.454}, "sites": [["Ni", "4c", 0, 0.2089, 0.25], ["V", "8f", 0, 0.2758, 0.6124], ["Te", "4c", 0, 0.8322, 0.25], ["Te", "8f", 0, 0.0847, 0.143], ["Te", "8f", 0, 0.3514, 0.0434]], "relaxed_in": "r²SCAN+rVV10", "starting_structure": "a guess, made by putting other elements into a known structure and scaling its cell"}, "values": {"sites": {"Ni": {"Vzz_1e21_V_per_m2": -1.68, "asymmetry": 0.85, "isotope": "61Ni", "quadrupole_coupling_size_MHz": 6.56, "highest_NQR_line_MHz": 3.66}, "V": {"Vzz_1e21_V_per_m2": 3.17, "asymmetry": 0.17, "Vzz_axis": "along a", "isotope": "51V", "quadrupole_coupling_size_MHz": 3.99, "highest_NQR_line_MHz": 0.853}, "Te1": {"Vzz_1e21_V_per_m2": 21.1, "asymmetry": 0.66}, "Te2": {"Vzz_1e21_V_per_m2": -23.1, "asymmetry": 0.76}, "Te3": {"Vzz_1e21_V_per_m2": 18.3, "asymmetry": 0.76}}}, "ground_state": {"method": "r²SCAN+rVV10", "program": "our DFT code", "energy_above_hull_meV_per_atom": 93, "magnetic_order": "antiferromagnetic"}, "notes_on_the_results": {"notes": ["By Löwdin's projections, V's d orbitals hold 3.91 electrons, and dxy + dx²−y² − (dxz + dyz)/2 − dz² is +0.13, with z along the axis of Vzz. These counts move charge from anions to cations, so they compare only between sites with like neighbours, and to about 0.03 electron. A positive imbalance makes Vzz more positive, but uneven p orbitals, which aren't counted, often outweigh it.", "At Ni, Te1, Te2 and Te3, a coarser mesh of k-points may change the gradient by up to a quarter, or by 0.04 × 10²¹ V/m² where it is small.", "Where the asymmetry is near 1, Vzz's sign and axis say little."]}, "run_times": {"this_property": ["Our DFT code, r²SCAN+rVV10 single point with electric field gradients, 2 runs (16 atoms, spin-polarised): 2.1 min (540 k-points) and 2.2 min (324 k-points) on 16 vCPUs.", "Our DFT code, r²SCAN+rVV10 single point (16 atoms, 324 k-points, spin-polarised): 2.9 min on 16 vCPUs (Intel Xeon).", "Together these used 1.9 vCPU-hours."]}}